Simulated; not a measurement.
{"formula": "K2Ti2O5", "space_group": "C2/m", "property": "elastic stiffness", "method": {"name": "r²SCAN, from the stresses under strains of about 1% with the atoms relaxed, at 0 K", "program": "dft", "known_error": "In our tests of r²SCAN on semiconductors and insulators without moments, the bulk modulus was typically 6% from the measured one (167 crystals), and the shear modulus 4%, mostly too high (57)."}, "notes": ["The constants are the independent ones, in Voigt's notation, with x along a and y in the plane of a and b.", "The first three moduli are a polycrystal's, as Hill's means of Reuss's and Voigt's bounds, and they give the sound speeds and the Debye temperature. The hydrostatic bulk modulus is a single crystal's, in the limit of zero pressure. The minimum conductivity is Cahill's estimate of what vibrations alone would carry in the same solid fully disordered, at high temperature, and isn't the crystal's.", "An elastically stable crystal can still have unstable vibrations.", "The remaining notes are on the crystal's structure and ground state.", "In a wide-gap oxide of Ti, V, Nb, Ta, Mo or W, the gap in r²SCAN is typically 0 to 15% below the measured edge of absorption, by our tests."], "structure": {"cell": {"a": 11.369, "b": 3.782, "c": 6.619, "beta": 99.8}, "sites": [["K", "4i", 0.4042, 0, 0.6511], ["Ti", "4i", 0.1476, 0, 0.9066], ["O", "2a", 0, 0, 0], ["O", "4i", 0.1255, 0, 0.6443], ["O", "4i", 0.3226, 0, 0.014]], "relaxed_in": "r²SCAN", "starting_structure": "a calculated one from the Materials Project"}, "values": {"bulk_modulus_GPa": 69.0, "shear_modulus_GPa": 33.2, "young_modulus_GPa": 85.9, "poisson_ratio": 0.29, "elastically_stable": true, "elastic_constants_GPa": {"C11": 116, "C12": 83.1, "C13": 32.6, "C22": 148, "C23": 50.8, "C33": 80.2, "C44": 30.0, "C55": 36.2, "C66": 51.1, "C15": -0.9, "C25": 9.4, "C35": -2.2, "C46": 4.7}, "density_g_per_cm3": 3.01, "hydrostatic_bulk_modulus_GPa": 62.8, "bulk_modulus_bounds_GPa": [62.8, 75.2], "shear_modulus_bounds_GPa": [31.1, 35.3], "universal_anisotropy_index": 0.87, "bulk_over_shear_modulus": 2.08, "young_moduli_along_x_y_z_GPa": [68.1, 74.3, 61.7], "linear_compressibilities_along_x_y_z_per_TPa": [5.79, -0.03, 10.2], "longitudinal_sound_speed_km_per_s": 6.14, "transverse_sound_speed_km_per_s": 3.32, "mean_sound_speed_km_per_s": 3.71, "debye_temperature_K": 442, "minimum_lattice_thermal_conductivity_W_per_m_K": 1.1}, "ground_state": {"method": "r²SCAN", "program": "dft", "energy_above_hull_meV_per_atom": 0, "magnetic_order": "none"}, "run_times": {"this_property": ["r²SCAN relaxation in a fixed cell for the elastic constants, 2 runs (9 atoms, 128 k-points): 13 s (5 steps) and 27 s (3 steps) on 4 vCPUs.", "r²SCAN relaxation in a fixed cell for the elastic constants, 7 runs (9 atoms, 128 k-points): from 8 s to 12 s (both of those: 5 steps) on 16 vCPUs, summing to 72 s.", "Together these used 22 vCPU-minutes."]}}